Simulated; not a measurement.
{"formula": "NbNiRuPt", "space_group": "Pmmm", "property": "magnetic moments under pressure", "method": {"name": "r²SCAN, from cells of slightly less and more volume with the shape and atoms relaxed, at 0 K", "program": "dft", "known_error": "In our tests of r²SCAN on three strongly magnetic metals, the net moment's fall with pressure was within 12% of the measured one in two of them, but three times too small in YFe₂, and in 29 crystals whose d ln m/d ln V was 1 or more, another meta-GGA found no magnetic order in half, and typically differed by a factor of two in the rest."}, "notes": ["The values leave out spin–orbit coupling.", "The remaining notes are on the crystal's structure and ground state.", "r²SCAN can give a metal moments that are too large, or that the real one lacks, and can choose the wrong order."], "structure": {"cell": {"a": 3.716, "b": 3.769, "c": 4.028}, "sites": [["Nb", "1a", 0, 0, 0], ["Ni", "1g", 0, 0.5, 0.5], ["Ru", "1f", 0.5, 0.5, 0], ["Pt", "1d", 0.5, 0, 0.5]], "relaxed_in": "r²SCAN", "starting_structure": "a calculated one from the Alexandria database"}, "values": {"log_moment_slope_with_log_volume": 2.39, "hydrostatic_bulk_modulus_GPa": 261}, "ground_state": {"method": "r²SCAN", "program": "dft", "energy_above_hull_meV_per_atom": 17, "magnetic_order": "ferromagnetic"}, "notes_on_the_results": {"notes": ["With 2% less and more volume (steps of 0.02 in ln V), and the shape and atoms relaxed, in the same magnetic order, the pressure changes by +5.46 and −4.97 GPa, which is a bulk modulus of 261 GPa. Each 1% of volume changes a by 0.29%, b by 0.36% and c by 0.35%.", "The integral of the spin density's size, which is 0.30 μB per atom, changes by −4.83% when squeezed and by +4.75% when stretched, so d ln m/d ln V is 2.39. The net moment changes by −0.020 and +0.017 μB per formula unit."]}, "run_times": {"this_property": ["r²SCAN relaxation in a fixed cell, 6 runs (4 atoms, 3,718 k-points, spin-polarised, 1 step): 13 to 33 s each on 16 vCPUs, summing to 2.1 min."]}}